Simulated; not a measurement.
{"formula": "Ba2Au3Ga4Ge", "space_group": "P-4m2", "property": "electric field gradients and quadrupole couplings", "method": {"name": "r²SCAN", "program": "dft", "known_error": "These runs use's own PAW data, which differ from the ground state's."}, "notes": ["The gradients are for atoms at rest. Vzz is the tensor's principal value of largest size. A coupling is the size of eQVzz/h, for the isotope's tabulated quadrupole moment Q (Stone, IAEA, INDC(NDS)-0833, 2021). A site's number counts its element's sites in the structure's order.", "Spin–orbit coupling is left out, which can move the gradients at and beside Au. In our tests it moved some heavy elements' by next to nothing, and Bi's in Bi₂Se₃ by over half."], "caution": "Some of these results are doubtful; see the notes after them.", "structure": {"cell": {"a": 4.618, "c": 10.664}, "sites": [["Ba", "2g", 0, 0.5, 0.2494], ["Au", "1a", 0, 0, 0], ["Au", "2g", 0, 0.5, 0.6233], ["Ga", "1c", 0.5, 0.5, 0.5], ["Ga", "1d", 0, 0, 0.5], ["Ga", "2g", 0, 0.5, 0.8709], ["Ge", "1b", 0.5, 0.5, 0]], "relaxed_in": "r²SCAN", "starting_structure": "a calculated one from the Alexandria database"}, "values": {"sites": {"Ba": {"Vzz_1e21_V_per_m2": -3.29, "asymmetry": 0.94, "isotope": "137Ba", "quadrupole_coupling_size_MHz": 18.8, "highest_NQR_line_MHz": 10.7}, "Au1": {"Vzz_1e21_V_per_m2": -1.03, "asymmetry": 0.0, "Vzz_axis": "along c", "isotope": "197Au", "quadrupole_coupling_size_MHz": 13.7, "highest_NQR_line_MHz": 6.83}, "Au2": {"Vzz_1e21_V_per_m2": -2.98, "asymmetry": 0.02, "Vzz_axis": "along c (towards a neighbouring Ga)", "isotope": "197Au", "quadrupole_coupling_size_MHz": 39.5, "highest_NQR_line_MHz": 19.7}, "Ga1": {"Vzz_1e21_V_per_m2": -3.02, "asymmetry": 0.0, "isotope": "69Ga", "quadrupole_coupling_size_MHz": 12.5, "highest_NQR_line_MHz": 6.25}, "Ga2": {"Vzz_1e21_V_per_m2": -1.53, "asymmetry": 0.0, "isotope": "69Ga", "quadrupole_coupling_size_MHz": 6.32, "highest_NQR_line_MHz": 3.16}, "Ga3": {"Vzz_1e21_V_per_m2": 1.65, "asymmetry": 0.53, "isotope": "69Ga", "quadrupole_coupling_size_MHz": 6.82, "highest_NQR_line_MHz": 3.56}, "Ge": {"Vzz_1e21_V_per_m2": -12.7, "asymmetry": 0.0, "isotope": "73Ge", "quadrupole_coupling_size_MHz": 60.2, "highest_NQR_line_MHz": 10.0}}}, "ground_state": {"method": "r²SCAN", "program": "dft", "energy_above_hull_meV_per_atom": 16, "magnetic_order": "none"}, "notes_on_the_results": {"notes": ["At Au1, a coarser mesh of k-points changes the gradient by 7%.", "By Löwdin's projections in the DFT code, Au1's d orbitals hold 9.61 electrons, and dxy + dx²−y² − (dxz + dyz)/2 − dz² is −0.01, with z along the axis of Vzz; Au2's d orbitals hold 9.56 electrons, and dxy + dx²−y² − (dxz + dyz)/2 − dz² is −0.02, with z along the axis of Vzz. These counts move charge from anions to cations, so they compare only between sites with like neighbours, and to about 0.03 electron. A positive imbalance makes Vzz more positive, but uneven p orbitals, which aren't counted, often outweigh it.", "The gradient at Au1 and Au2 is less sure than the known error says. Those of linear gold(I) were 11 to 38% too small, and those of square-planar gold(III) up to 1.9 mm/s off, most of all where the measured one is near zero.", "At Ba, Ga1, Ga2, Ga3 and Ge, a coarser mesh of k-points may change the gradient by up to a quarter, or by 0.04 × 10²¹ V/m² where it is small.", "Where the asymmetry is near 1, Vzz's sign and axis say little."]}, "run_times": {"this_property": ["r²SCAN single point with electric field gradients (10 atoms, 1,690 k-points): 3.0 min on 4 vCPUs (Intel Xeon).", "r²SCAN single point with electric field gradients on a coarser k-mesh as a check (10 atoms, 784 k-points): 97 s on 4 vCPUs (Intel Xeon).", "r²SCAN single point (10 atoms, 384 k-points): 43 s on 4 vCPUs (AMD EPYC).", "Together these used 21 vCPU-minutes."]}}